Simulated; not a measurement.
{"formula": "CaAu4ZnIn2", "space_group": "R-3m", "property": "Bader charges", "method": {"name": "r²SCAN, with Bader's analysis of the density", "program": "our DFT code", "known_error": "In our tests on over 100 crystals, our DFT code's and VASP's mean charges of an element differed by 0.01 e in the median, and by about 0.3 e at most, in perchlorates, where our DFT code's match a calculation with all the electrons."}, "notes": ["Sites are numbered by element in the order of the structure's list, and are given only where an element's atoms differ by 0.05 e or more.", "A Bader charge is not an oxidation state: in a salt it's usually smaller, and in an alloy it also counts how the atoms share the space.", "Our own script averages the atoms' charges, and gives any maximum of the density on a bond between two like atoms of a non-metal or metalloid to those atoms.", "Electrons between the atoms, as in an electride, count as an atom's unless the density has a maximum there.", "The values leave out spin–orbit coupling."], "structure": {"cell": {"a": 4.62, "c": 26.588}, "sites": [["Ca", "3a", 0, 0, 0], ["Au", "6c", 0, 0, 0.1393], ["Au", "6c", 0, 0, 0.3959], ["Zn", "3b", 0, 0, 0.5], ["In", "6c", 0, 0, 0.2482]], "relaxed_in": "r²SCAN", "starting_structure": "a calculated one from the Alexandria database"}, "values": {"mean_charges_e": {"Ca": 1.45, "Au": -0.82, "Zn": 0.62, "In": 0.61}, "charges_of_unlike_sites_e": {"Au1": -0.6, "Au2": -1.04}, "mean_basin_volumes_Å3": {"Ca": 14.0, "Au": 24.9, "Zn": 12.0, "In": 19.1}}, "ground_state": {"method": "r²SCAN", "program": "our DFT code", "energy_above_hull_meV_per_atom": 74, "magnetic_order": "none"}, "run_times": {"this_property": ["Our DFT code, r²SCAN single point with Bader charges (8 atoms, 578 k-points): 31 s on 4 vCPUs (AMD EPYC)."]}}